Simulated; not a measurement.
{"formula": "Sr3EuRhO6", "space_group": "R-3c", "property": "electric field gradients and quadrupole couplings", "method": {"name": "r²SCAN", "program": "dft", "known_error": "In our tests on 74 crystals, none a known magnet or with a U, 83 quadrupole couplings lay typically 10% from the measured ones, but small ones can be far off, and in four salts with nearly degenerate d orbitals Fe's Mössbauer splittings were mostly 1.6 to 3 times too large."}, "notes": ["The gradients are for atoms at rest. Vzz is the tensor's principal value of largest size. A coupling is the size of eQVzz/h, for the isotope's tabulated quadrupole moment Q (Stone, IAEA, INDC(NDS)-0833, 2021).", "Spin–orbit coupling is left out, which can move the gradients at and beside Eu. In our tests it moved some heavy elements' by next to nothing, and Bi's in Bi₂Se₃ by over half.", "The gradients are those of the magnetic state, whose order, uneven filling of the orbitals or slight distortion can give a site a gradient or an asymmetry that the structure's symmetry forbids. Where it makes a site's atoms differ, the largest is given. An NQR line leaves out the hyperfine field of that order, which would split it.", "The remaining notes are on the crystal's structure and ground state.", "r²SCAN puts Eu's filled 4f levels too high, which narrows the gap of a compound of divalent Eu or closes it, and its volume can be 5% too small. It also binds trivalent Eu too weakly, by about 0.6 eV for each Eu atom beyond its usual error, in our test against measurement.", "Beside the open 4f shell of trivalent Ce, Eu or Yb, the gap in r²SCAN usually opens at the 4f levels, and was 4 to 8 times too narrow in our tests on five oxides.", "r²SCAN can choose the wrong magnetic order, or give one to a crystal that really has none."], "caution": "Some of these results are doubtful; see the notes after them.", "values": {"sites": {"Sr": {"Vzz_1e21_V_per_m2": -4.9, "asymmetry": 0.85, "isotope": "87Sr", "quadrupole_coupling_size_MHz": 36.1, "highest_NQR_line_MHz": 5.65}, "Eu": {"Vzz_1e21_V_per_m2": null}, "Rh": {"Vzz_1e21_V_per_m2": 6.8, "asymmetry": 0.0}, "O": {"Vzz_1e21_V_per_m2": 8.55, "asymmetry": 0.13, "Vzz_axis": "towards a neighbouring Rh", "isotope": "17O", "quadrupole_coupling_size_MHz": 5.29, "highest_NQR_line_MHz": 1.58}}}, "structure": {"cell": {"a": 9.801, "c": 11.447}, "sites": [["Sr", "18e", 0.3695, 0, 0.25], ["Eu", "6a", 0, 0, 0.25], ["Rh", "6b", 0, 0, 0], ["O", "36f", 0.0247, 0.1819, 0.392]], "relaxed_in": "r²SCAN", "starting_structure": "a calculated one from the Materials Project"}, "ground_state": {"method": "r²SCAN", "program": "dft", "energy_above_hull_meV_per_atom": 0, "magnetic_order": "antiferromagnetic"}, "notes_on_the_results": {"notes": ["In 10²¹ V/m², Vzz comes out as −22.1 (asymmetry 0.00) at Eu. That isn't given as a value, since the f shell isn't half full, and this calculation can't be relied on for which of its orbitals are filled.", "Among the atoms of O, Vzz lies along 6 different directions.", "By Löwdin's projections, O's p orbital along the axis of Vzz holds 1.51 electrons, and the two across it 1.71 each on average. These counts move charge from anions to cations, so they compare only between sites with like neighbours, and to about 0.03 electron. In our tests such counts followed large changes of a gradient, but not always those of about 10%.", "Where the asymmetry is near 1, Vzz's sign and axis say little.", "The remaining notes are on the crystal's structure and ground state.", "Its Eu has a moment of about 6 μB, which marks it as trivalent, or nearly so. The real trivalent ion has no moment in its ground state, since its orbital moment, which is left out here, cancels its spin. r²SCAN also puts its one empty majority-spin 4f level at or just above the Fermi level, which closes any real gap or makes it far too narrow."]}, "run_times": {"this_property": ["r²SCAN single point with electric field gradients (22 atoms, 128 k-points, spin-polarised): 44 s on 16 vCPUs (AMD EPYC).", "r²SCAN single point (22 atoms, 128 k-points, spin-polarised): 50 s on 16 vCPUs (AMD EPYC).", "Together these used 25 vCPU-minutes."]}}